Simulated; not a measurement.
{"material": "amorphous SiO₂/largely crystalline HfO₂ with an oxide layer of 75% Sc and 25% Be", "family": "dipole layers between amorphous silica and largely crystalline hafnia", "design": {"dopant": "Be", "codopant": "Sc", "share": 75}, "added_cations_1e14_per_cm2": {"Be": 1.81, "Sc": 5.44}, "method": "Learned potentials made this structure. NEP89 quenched the two films, and PET-MAD relaxed them, and then, with every mass set to 25 u, melted the middle of the stack at 5000 K, held it at 3200 K for 4.5 ps, cooled it to 1400 K in 9 ps and then to 100 K, and relaxed it. r²SCAN at 500 eV (PAW, Γ point, dipole correction) then relaxed it for up to 12 steps, towards 0.12 eV/Å. Atoms tagged 0 stayed where the potentials put them, and those tagged 2 moved as one body. The undoped stacks' and crystalline oxides' values were calculated beforehand in the DFT code, with the same PAW files. A threshold shift is the vacuum step of a blank, which is the same stack with a layer of HfO₂, less this stack's.", "check_against_measurements": "This method missed its check: for six elements, differences between mean shifts were 0.32 V off, where 0.25 was allowed and predicting no change gives 0.44. That supports a large change's direction, and not its size. The other quantities are unchecked. No measured shift was compared for Be. Measured with Sc alone, in other stacks: −0.05 V for a whole film of its oxide, with fixed charge taken out (Adachi et al., ECS Transactions 11(4), 157, 2007).", "limits": "There is no silicon channel, gate metal or fixed charge, and the layer was put at the interface by hand. The potentials have no explicit long-range electrostatics. PET-MAD's energies favour large dipoles more than r²SCAN's do, so it probably exaggerates differences between layers. The slab's free faces can set its gap. The melt's height is fixed by an assumed volume for each oxide, which the added thickness mostly repeats.", "note": "This is one small glass. Its step scatters from glass to glass by 0.6 to 1.2 V, depending on the layer, so only the mean of many is a prediction. A state's shares are as the DFT code divides it among the atoms, and another division would give other shares.", "zero_of_the_shifts": "The blank only adds HfO₂ to HfO₂, which should shift nothing, yet its vacuum step lies 0.26 ± 0.05 V from that of the stack with no layer, for an unknown cause. So the zero of these shifts is unsure by about that much, and those from the blank were mostly more negative than the measured ones. This layer's mean shift is negative from the blank and positive from the stack with no layer, so the calculation doesn't show which way it moves a threshold.", "threshold_shift_of_all_cells_V": {"mean": -0.103, "standard_error": 0.061, "cells": 128, "mean_from_the_stack_with_no_layer": 0.162}, "r2SCAN": {"vacuum_step_hafnia_less_silica_eV": -1.06, "slab_gap_eV": 4.036, "highest_filled_state_shares": {"O": 0.95, "Si": 0.0, "Hf": 0.05, "Be": 0.0, "Sc": 0.0}, "lowest_empty_state_shares": {"O": 0.39, "Si": 0.0, "Hf": 0.58, "Be": 0.01, "Sc": 0.01}, "threshold_shift_V": -0.584, "largest_force_left_eV_per_angstrom": 0.067, "dopants": {"Be": {"effective_coordination_number": 3.4, "oxygen_bond_angstrom": 1.59, "share_of_its_oxygens_on_Si": 0.14, "share_of_its_oxygens_on_Hf": 0.71}, "Sc": {"effective_coordination_number": 5.0, "oxygen_bond_angstrom": 2.078, "share_of_its_oxygens_on_Si": 0.57, "share_of_its_oxygens_on_Hf": 0.52}}, "Si_O_Si_bridges": 41, "oxygens_on_one_Si": 14, "O_O_bonds": 0}, "structure_from_the_learned_potentials": {"cell_angstrom": [10.5, 10.5, 28.0], "elements": "O Si Si O O Si Si O O Si O O Si O O O O O Si O O O O O O O O O Si O O Si O O O Si Si O O O Si O O O Si O O Si O O Si Si Si O Si O O O O Si O O Si Si Si O Si Si O O O O O O Hf O Hf Hf O O O O Hf Hf O Hf O O O O O O Hf Hf O O Hf Hf O O Hf O O Hf Hf O O O O Hf Hf O O Hf O O Hf O O O O O Hf O O Hf O Hf O Hf O O O O Hf O O O Hf O O O O Hf Be O O O O O Sc Sc Sc O O Sc Sc Sc O Be O O O", "tags": "0111010000010110100011110101010100000000111101111010001110010101110110011122112221212211122212112211221222211112112111221212121112222212112211211111111111111111111", "positions_angstrom": [[0.079, 10.281, 7.49], [6.277, 3.306, 13.392], [7.684, 5.462, 10.657], [1.243, 3.568, 9.643], [1.404, 2.57, 7.286], [5.971, 3.887, 8.626], [5.028, 10.358, 6.854], [2.867, 2.865, 5.176], [10.083, 4.404, 7.509], [9.795, 4.608, 5.898], [2.537, 8.238, 8.258], [7.225, 4.552, 9.399], [1.362, 2.436, 5.664], [8.074, 8.618, 11.975], [5.322, 0.71, 10.964], [9.0, 10.304, 5.331], [8.239, 6.884, 9.99], [5.268, 10.115, 8.433], [1.043, 3.939, 8.086], [8.203, 4.44, 5.547], [8.525, 9.334, 9.227], [4.736, 8.761, 13.136], [1.775, 0.743, 11.099], [0.631, 9.126, 9.836], [4.459, 1.349, 6.55], [5.938, 1.846, 16.593], [0.972, 0.906, 5.274], [3.742, 9.259, 10.772], [0.024, 10.211, 5.852], [2.366, 4.95, 11.54], [4.045, 9.175, 6.321], [4.94, 2.298, 10.858], [6.815, 3.069, 7.33], [0.403, 8.743, 5.331], [2.076, 5.134, 7.691], [9.358, 0.05, 8.542], [3.682, 5.298, 7.913], [0.218, 3.483, 5.137], [10.279, 6.094, 5.448], [7.656, 1.917, 5.211], [3.306, 8.917, 12.338], [0.429, 6.146, 12.793], [8.794, 4.672, 11.503], [3.401, 2.68, 11.165], [0.621, 7.326, 6.071], [4.771, 5.092, 9.127], [9.609, 0.919, 14.382], [5.087, 9.869, 10.06], [6.221, 8.699, 10.391], [2.228, 7.192, 5.86], [0.449, 0.009, 10.662], [4.264, 2.882, 6.022], [7.805, 0.562, 6.076], [8.265, 0.832, 7.621], [10.415, 6.664, 14.305], [5.366, 2.58, 9.346], [6.505, 5.979, 11.661], [6.435, 10.212, 6.072], [4.238, 3.925, 7.279], [1.608, 6.354, 11.639], [4.31, 6.599, 7.159], [1.142, 6.698, 10.106], [3.308, 7.849, 6.869], [1.957, 3.439, 11.104], [1.107, 7.861, 8.956], [9.96, 0.927, 9.742], [7.058, 3.302, 5.759], [7.869, 8.406, 10.342], [2.612, 7.462, 12.204], [5.545, 3.432, 5.142], [0.199, 7.421, 7.656], [7.124, 10.124, 14.718], [8.963, 5.813, 14.32], [7.152, 7.263, 19.249], [4.345, 3.785, 21.337], [0.463, 3.788, 22.811], [6.428, 9.22, 18.874], [5.238, 9.001, 15.252], [5.76, 5.54, 20.854], [3.23, 5.535, 21.049], [2.904, 0.284, 22.859], [2.373, 9.795, 13.334], [7.008, 2.034, 22.437], [0.422, 5.372, 18.75], [8.482, 5.535, 21.049], [7.009, 9.033, 22.437], [4.484, 3.907, 19.175], [7.12, 0.696, 18.764], [9.892, 7.08, 18.843], [8.154, 7.283, 22.861], [5.714, 3.788, 22.809], [5.757, 2.038, 20.852], [5.365, 1.959, 18.625], [1.76, 9.032, 22.439], [8.767, 2.064, 16.729], [0.088, 3.582, 14.852], [1.759, 5.534, 22.439], [4.346, 7.285, 21.338], [1.899, 8.687, 17.677], [0.862, 2.941, 12.225], [1.759, 2.034, 22.437], [0.463, 0.288, 22.81], [8.452, 8.849, 17.812], [9.596, 3.785, 21.337], [9.595, 7.286, 21.337], [0.462, 7.289, 22.813], [0.508, 2.038, 20.854], [3.316, 3.881, 15.554], [1.089, 4.041, 17.244], [3.517, 7.497, 17.633], [6.105, 5.535, 18.761], [3.232, 9.034, 21.049], [6.963, 3.497, 18.715], [7.242, 5.844, 15.3], [8.155, 0.283, 22.86], [0.796, 6.088, 15.513], [3.961, 2.003, 15.537], [2.305, 5.961, 18.329], [2.904, 7.282, 22.862], [3.231, 2.036, 21.048], [4.614, 7.281, 19.28], [8.481, 9.035, 21.049], [7.441, 1.49, 15.256], [2.905, 3.784, 22.863], [6.573, 7.489, 14.544], [9.595, 0.286, 21.336], [4.717, 0.144, 19.223], [8.522, 2.158, 18.704], [9.755, 0.458, 19.193], [4.344, 0.285, 21.336], [5.712, 0.289, 22.81], [0.51, 5.539, 20.854], [8.481, 2.036, 21.047], [5.712, 7.288, 22.812], [10.386, 9.33, 18.248], [0.509, 9.038, 20.853], [3.991, 10.471, 15.67], [4.772, 5.676, 17.203], [7.01, 5.534, 22.439], [5.76, 9.038, 20.854], [5.49, 8.638, 17.206], [9.693, 3.827, 19.214], [8.155, 3.784, 22.861], [3.222, 4.252, 17.481], [8.324, 7.287, 18.202], [0.398, 10.397, 16.652], [3.572, 2.212, 17.529], [7.668, 5.979, 17.229], [1.985, 1.347, 14.954], [10.192, 8.252, 14.402], [6.307, 7.656, 12.501], [0.164, 1.811, 15.856], [9.016, 9.631, 13.599], [7.852, 2.897, 13.722], [5.871, 3.203, 11.846], [9.7, 3.947, 13.058], [2.119, 9.636, 15.664], [1.196, 0.984, 13.02], [10.221, 10.274, 12.11], [0.823, 4.566, 15.757], [5.526, 2.058, 14.136], [6.064, 4.638, 14.276], [3.506, 7.978, 15.617]]}, "structure_after_r2SCAN": {"cell_angstrom": [10.5, 10.5, 28.0], "elements": "O Si Si O O Si Si O O Si O O Si O O O O O Si O O O O O O O O O Si O O Si O O O Si Si O O O Si O O O Si O O Si O O Si Si Si O Si O O O O Si O O Si Si Si O Si Si O O O O O O Hf O Hf Hf O O O O Hf Hf O Hf O O O O O O Hf Hf O O Hf Hf O O Hf O O Hf Hf O O O O Hf Hf O O Hf O O Hf O O O O O Hf O O Hf O Hf O Hf O O O O Hf O O O Hf O O O O Hf Be O O O O O Sc Sc Sc O O Sc Sc Sc O Be O O O", "tags": "0111010000010110100011110101010100000000111101111010001110010101110110011122112221212211122212112211221222211112112111221212121112222212112211211111111111111111111", "positions_angstrom": [[0.079, 10.281, 7.49], [6.571, 3.244, 13.175], [7.831, 5.42, 10.516], [1.322, 3.555, 9.622], [1.404, 2.57, 7.286], [5.966, 3.872, 8.603], [5.028, 10.358, 6.854], [2.867, 2.865, 5.176], [10.083, 4.404, 7.509], [9.795, 4.608, 5.898], [2.537, 8.238, 8.258], [7.268, 4.506, 9.312], [1.362, 2.436, 5.664], [8.193, 8.523, 11.879], [5.408, 0.669, 10.929], [9.0, 10.304, 5.331], [8.304, 6.853, 9.817], [5.268, 10.115, 8.433], [1.043, 3.939, 8.086], [8.203, 4.44, 5.547], [8.534, 9.322, 9.167], [4.934, 8.778, 13.002], [1.884, 0.721, 10.959], [0.62, 9.106, 9.782], [4.459, 1.349, 6.55], [6.413, 1.948, 16.34], [0.972, 0.906, 5.274], [3.8, 9.218, 10.709], [0.024, 10.211, 5.852], [2.493, 4.932, 11.484], [4.045, 9.175, 6.321], [5.03, 2.253, 10.797], [6.815, 3.069, 7.33], [0.403, 8.743, 5.331], [2.076, 5.134, 7.691], [9.358, 0.05, 8.542], [3.682, 5.298, 7.913], [0.218, 3.483, 5.137], [10.279, 6.094, 5.448], [7.656, 1.917, 5.211], [3.46, 8.861, 12.282], [0.583, 6.083, 12.822], [9.013, 4.688, 11.307], [3.509, 2.643, 11.193], [0.621, 7.326, 6.071], [4.782, 5.085, 9.121], [9.944, 0.909, 14.269], [5.154, 9.828, 10.036], [6.283, 8.647, 10.341], [2.228, 7.192, 5.86], [0.534, 0.004, 10.577], [4.264, 2.882, 6.022], [7.805, 0.562, 6.076], [8.265, 0.832, 7.621], [10.44, 6.582, 14.314], [5.334, 2.545, 9.262], [6.656, 5.881, 11.538], [6.435, 10.212, 6.072], [4.238, 3.925, 7.279], [1.726, 6.325, 11.641], [4.31, 6.599, 7.159], [1.2, 6.702, 10.133], [3.308, 7.849, 6.869], [2.077, 3.424, 11.06], [1.121, 7.832, 8.951], [9.978, 0.922, 9.734], [7.058, 3.302, 5.759], [7.93, 8.348, 10.258], [2.772, 7.402, 12.197], [5.545, 3.432, 5.142], [0.199, 7.421, 7.656], [7.454, 10.162, 14.546], [9.043, 5.7, 14.259], [7.73, 7.397, 19.029], [4.959, 3.892, 21.051], [1.077, 3.895, 22.526], [7.024, 9.334, 18.592], [5.654, 9.104, 15.045], [6.375, 5.647, 20.568], [3.845, 5.642, 20.763], [3.519, 0.391, 22.574], [2.535, 9.748, 13.27], [7.623, 2.142, 22.152], [0.964, 5.491, 18.423], [9.096, 5.643, 20.763], [7.624, 9.141, 22.152], [5.046, 4.04, 18.868], [7.666, 0.809, 18.495], [10.449, 7.212, 18.607], [8.768, 7.391, 22.575], [6.328, 3.895, 22.523], [6.372, 2.145, 20.566], [5.89, 2.067, 18.344], [2.374, 9.14, 22.153], [9.221, 2.149, 16.51], [0.404, 3.614, 14.696], [2.374, 5.641, 22.154], [4.96, 7.393, 21.052], [2.424, 8.842, 17.579], [0.984, 2.909, 12.15], [2.374, 2.142, 22.151], [1.078, 0.395, 22.525], [8.962, 8.962, 17.564], [10.211, 3.892, 21.051], [10.21, 7.394, 21.052], [1.077, 7.397, 22.528], [1.123, 2.146, 20.568], [3.864, 3.97, 15.258], [1.662, 4.05, 17.005], [3.997, 7.689, 17.449], [6.72, 5.655, 18.525], [3.846, 9.141, 20.763], [7.513, 3.603, 18.464], [7.238, 5.825, 15.327], [8.769, 0.391, 22.574], [0.836, 6.096, 15.576], [4.338, 2.046, 15.282], [2.871, 6.059, 17.969], [3.518, 7.389, 22.576], [3.845, 2.144, 20.762], [5.187, 7.26, 18.987], [9.095, 9.143, 20.763], [7.92, 1.535, 15.042], [3.52, 3.892, 22.577], [6.79, 7.463, 14.394], [10.209, 0.393, 21.05], [5.272, 0.245, 18.935], [9.047, 2.28, 18.48], [10.314, 0.578, 18.923], [4.959, 0.393, 21.05], [6.327, 0.397, 22.524], [1.125, 5.647, 20.569], [9.096, 2.144, 20.762], [6.327, 7.396, 22.527], [10.894, 9.417, 18.043], [1.124, 9.146, 20.567], [4.376, 10.529, 15.51], [5.561, 5.693, 16.771], [7.624, 5.641, 22.153], [6.374, 9.146, 20.568], [5.97, 8.748, 16.978], [10.271, 3.948, 18.924], [8.77, 3.891, 22.576], [3.792, 4.348, 17.157], [8.869, 7.382, 17.947], [0.866, 10.415, 16.399], [4.06, 2.325, 17.274], [8.254, 6.081, 17.05], [2.379, 1.442, 14.714], [10.232, 8.165, 14.333], [6.428, 7.528, 12.393], [0.592, 1.866, 15.69], [9.2, 9.567, 13.476], [8.162, 2.84, 13.436], [6.057, 3.17, 11.663], [9.876, 4.03, 12.942], [2.548, 9.693, 15.469], [1.368, 0.979, 12.905], [10.386, 10.238, 12.038], [1.092, 4.579, 15.632], [5.867, 1.965, 13.896], [6.393, 4.56, 14.068], [3.906, 8.028, 15.459]]}, "run_times": ["melt and quench of 2 cells with the learned potential PET-MAD, 64 runs (163 atoms): 2,626 to 5,977 s each on 4 vCPUs (AMD EPYC, Intel Xeon).", "r²SCAN relaxation, 128 runs (163 atoms): 97 to 1,027 s each on 16 vCPUs (AMD EPYC, Intel Xeon).", "HSE06 single point, 4 runs (163 atoms): 608 to 987 s each on 16 vCPUs (AMD EPYC, Intel Xeon)."]}